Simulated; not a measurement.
{"film": "amorphous In–Sn oxide (In:Sn = 9:1)", "defect": "one added H", "series": "Added H atoms in amorphous In–Sn oxide (In:Sn = 9:1), from site to site", "method": "Plane-wave PAW DFT in our DFT code, at the one k-point (¼, ¼, ¼) and at the film's own fixed lattice. r²SCAN found the structures, with the middle of a smooth cutoff at 330 eV in the searches and then at 540 eV. HSE06, DD-PBE0 and HISS are single points at those structures, at 510 eV. DD-PBE0 has 1/ε∞ = 0.242 of exact exchange, by the film's calculated ε∞, and HISS is a double range-separated hybrid. An even number of electrons was relaxed without spin, and then tested for a lower magnetic state in r²SCAN, but in the hybrids only at saddles with a narrow gap. \"HSE06, relaxed\" is no single point, but has each structure converged again in HSE06. At each charge DFT relaxed starting structures about the site, and for a full shell that stayed there a learned potential proposed more. The lowest form at the site was taken, which needn't be the lowest in the cell. Where hops were searched, it then settled, step by step, into any lower minimum that it reaches with its electrons kept, either over less than 0.2 eV or, if that minimum is no hop away, by a way no higher than its lowest hop. Values are for the settled form unless they say otherwise. H was searched throughout one sphere, of radius 3.5 Å about an O, so its forms lie at different places. At +1 it's a hydroxyl. At −1 it was searched as H⁻ on metal, and separately as a hydroxyl beside two electrons that metals trap within 4.2 Å of the H, and a level takes the lower of those in each method unless it says otherwise. That second search mostly began by drawing two metals together as the O between them made way, or by making room for a lone pair on any Sn, Sb or Ge. It had no learned potential, hops or settling, so how fast its form arises is unknown, and charge 0 wasn't started from it. A formation energy has the Fermi level at the conduction edge, counts O from ½O₂ and H from ½H₂ at rest, and has Kumagai and Oba's correction for a charge's images. A level (q/q′) is the Fermi level at which those charges tie. Levels are counted from the same method's conduction edge in the perfect cell, with its atoms at rest, so a negative one is in the gap and a positive one in the band. That edge is at Γ, from a 2×2×2 mesh. Electrons that spread over more than a quarter of the atoms are the band's, and give no value. Atoms' shares and charges, lengths and harmonic wavenumbers are r²SCAN's. A free energy adds the ideal gas and three modes for each atom that comes or goes, and no other change in the film's vibrations or edges. To see whether the glass itself had relaxed, each full shell's form was undone, with any missing O put back in the best of up to 25 holes. A form one hop away wasn't, and may include such a gain. It's the end of one of the lowest few hops, and others may end lower. A metal counts as bonded to O and to H within 2.65 and 2.45 Å for In and 2.6 and 2.35 Å for Sn. A bond to O is broken or made if it passes that by 0.15 Å on both sides. Coordinates are in Å from the O, the vacant site, the H or the middle of two H.", "film's_making": "The film is modelled by 6 cubic and periodic cells of 153 atoms, with no surface and no hydrogen of their own. They're fully oxidised (In at +3, Sn at +4), so no cation dopes them, and they have no carriers. A learned potential cooled each from a melt, at 30 K/ps from 1,900 to 700 K, at no pressure. Its cations began mixed at random, and cells so small can't show whether they would separate. 6 more of this film's cells were dropped for beginning to crystallise. r²SCAN relaxed the cells to zero pressure, though a cube keeps a shear stress, mostly of 1 to 2 GPa, and aged them: it put a vacancy (neutral, and +2) or a proton at each O, or a hydride beside each metal atom, relaxed, undid that and relaxed again, and kept forms that were over 0.04 eV lower with no O–O or metal–metal bond. A wider search can still find lower ones. A sputtered or ALD film isn't made so, and its structure may differ.", "known_errors": "A random sample of defects was repeated, across some tens of amorphous oxides of In or Sn with various other cations. At the same structures, 34 r²SCAN levels differed in VASP by 0.03 eV, and 70 formation energies by 0.05 (root mean squares; 2 and 4% of the gap). From each method's conduction edge, 136 levels lay on average 0.53 eV higher in r²SCAN than in the RPA with G₀W₀'s edge, and 0.38 higher in HSE06 (20 and 14% of G₀W₀'s gap). DD-PBE0's and HISS's differed from the RPA's by 2 and 4% of it (root mean squares), though their gaps are 19 and 23% wider. None of those was a one-electron level, or that of a hydroxyl's own search. At 16 sites in ten oxides with other cations than In, Ga and Zn, about 50% more starts were added to r²SCAN's search for a hydroxyl at −1. Fourteen kept their energy within 0.05 eV. One came out 0.09 eV higher, and one 0.74 lower, which lowers its level by about a third of r²SCAN's gap. The following tests are of the same methods in amorphous In–Ga–Zn oxides. At 34 sites r²SCAN's search was repeated with twice the effort and another seed. Of their 60 forms, 49 kept their energy within 0.05 eV. Seven came out lower, by up to 0.4 eV (about 30% of r²SCAN's gap), and four higher, by up to 0.75. Forms in five compositions were relaxed again in cells eight times as large, in r²SCAN at the lower cutoff and with no new search. Some bare vacancies then gave their electrons to the band, and fell by 0.4 to 1.5 eV (30% of r²SCAN's gap or more), so the small cell can hold forms that a film wouldn't. They were all three neutral ones whose filled level lay within 0.3 eV of the conduction edge, three of 13 from there to 0.7, and seven of nine at +1 within 0.6, but none of 13 deeper forms. With electrons kept at the defect, 39 levels moved by 0.05 eV (root mean square; 4% of that gap), and 81 formation energies by 0.06, but 20 others, in which more than five atoms move over 0.5 Å, by 0.18 (15%). Those tests were made before the hydroxyl was searched at −1. With about twice the starts its energy stayed within 0.05 eV at 17 of 24 sites, fell at six, by up to 0.3 eV (about 25% of r²SCAN's gap), and rose at one, by 0.4. A site then also starts from the whole cell's other minima, which lowered about one in eight, by a median of 0.3 eV and up to 1.2. Others may be missed by as much. In cells eight times as large, 20 forms with two electrons trapped beside one H were relaxed again too. Five of the nine whose filled level lay over r²SCAN's conduction edge or within 0.3 eV of it gave them to the band, but none of 11 deeper ones. With their electrons kept, their levels moved by 0.05 eV (root mean square; 3% of r²SCAN's gap). With the hydroxyl, 13 r²SCAN levels differed in VASP by 0.02 eV (2% of the gap), and 11 lay on average 0.57 eV over the RPA's, HSE06's 0.36 over, DD-PBE0's 0.04 under and HISS's 0.06 over (19, 12, 1 and 2% of G₀W₀'s gap). The correction for images puts its whole charge at the H, which by a model of two point charges lowers its level by about 0.02 eV.", "lab_check": "Nothing that this method gives for defects in this film has been checked against measurements. Against six measured amorphous oxides with Sn or Mg, HSE06's gaps were on average 31% too narrow, and HISS's and DD-PBE0's 12 and 15% off (root mean squares). What follows is of the same method in oxides of In, Ga and Zn alone. We found no measured thermodynamic level or formation energy of this defect in an amorphous film, so those and their trends with composition are unchecked. r²SCAN and HSE06 make H a shallow donor in crystalline ZnO, In₂O₃ and β-Ga₂O₃, as H or muonium is observed to be, while DD-PBE0 and HISS put its (+1/−1) level 0.3 eV under β-Ga₂O₃'s conduction edge. In dense amorphous InGaZnO₄ each method makes the lowest H⁺ stabler than the lowest H⁻ up to the conduction edge, in all eight cells, and in HSE06 no neutral atom was stable at any of 58 sites, as measured carriers and muons imply. A hydroxyl beside two trapped electrons, which was searched after that check, is stabler than the cell's lowest H⁺ at the edge in one of them in DD-PBE0 and HISS, and in none in r²SCAN or HSE06. With no bar set, H⁻'s filled level there (at the 50 or so sites where it stood out from the valence band) was on average 27% shallower in HSE06 than a measured state that grows with H but may be OH's, and 3 to 6% deeper in HISS and DD-PBE0. Five of hydrogen's harmonic wavenumbers in crystalline ZnO and In₂O₃ were 5.3% from measured ones in r²SCAN (root mean square, with the stretches' anharmonicity taken out), which just misses our bar of 5%. HSE06's gap of amorphous InGaZnO₄ is 21% under measured ones, and DD-PBE0's and HISS's are 8 to 9% over.", "cell": {"atoms": "In54 Sn6 O93", "side_Å": 12.59, "film's_density_g/cm³": 6.94}, "site": "cell 2, site 69, an O that was chosen at random, apart from its cell's others", "cell's_gap_eV": {"r²SCAN": 0.86, "HSE06": 1.76, "DD-PBE0": 2.37, "HISS": 2.68, "HSE06, relaxed": 1.83}, "calculated_static_permittivity_in_the_correction": 17.5, "charges": [{"charge": "+1", "starting_structures": "52, of which 11 went to another place or bonding", "hydrogen_is": "a hydroxyl", "hydrogen": [{"nearest_O_Å": 0.981, "next_O_Å": 1.84, "between_those_O_Å": 2.6, "nearest_O's_metals": "In at 2.13 Å (6 O), In at 2.27 Å (7 O), In at 2.41 Å (6 O)", "Bader_charge_e": 0.59}], "from_the_chosen_site_Å": 3.72, "film's_change": {"furthest_move": "O by 0.85 Å", "move_over_0.5_Å": "3 O and 1 In", "bonds_broken": "2 In–O", "bonds_made": "2 In–O"}, "atoms_within_3.5_Å_xyz": "H 0.00 0.00 0.00; O 0.52 -0.27 -0.79; O -1.81 0.20 0.25; In -1.09 0.72 -2.03; O 1.12 2.14 0.75; In 2.23 1.01 -0.75; In -1.82 -2.02 -0.25; In 1.63 -2.25 0.03; O -0.20 -2.67 0.74; In -1.41 0.64 2.31; O 2.98 -0.65 0.48; O -1.81 -1.30 -2.22; O -1.27 2.76 -1.31; O 0.62 0.50 3.30", "H's_wavenumbers_cm⁻¹": [3438, 980, 814], "formation_energy_eV": {"r²SCAN": -1.37, "HSE06": -1.08, "DD-PBE0": -0.83, "HISS": -0.52}, "of_which_the_images'_correction_in_r²SCAN_eV": 0.06}, {"charge": "0", "searched_without": "any start from the hydroxyl beside trapped electrons, which with one electron may be a form too, and the lowest", "starting_structures": "2, of which 1 trapped their charge elsewhere in the film and 1 gave electrons to the conduction band", "no_form": "r²SCAN found none here, and the hybrids weren't tried."}, {"charge": "−1", "searched_as": "H⁻ on metal", "starting_structures": "45, of which 5 went to another place or bonding and 20 gave electrons to the conduction band", "hydrogen_is": "H on metal", "hydrogen": [{"nearest_O_Å": 2.263, "its_metals": "In at 1.77 Å (5 O), In at 2.25 Å (6 O)", "Bader_charge_e": -0.42}], "from_the_chosen_site_Å": 2.9, "film's_change": {"furthest_move": "O by 1.73 Å", "move_over_0.5_Å": "2 O", "bonds_broken": "1 In–O", "bonds_made": "1 In–O and 1 Sn–O"}, "atoms_within_3.5_Å_xyz": "H 0.00 0.00 0.00; In 1.02 -0.90 -1.12; In 1.37 1.41 1.08; O -0.52 1.11 1.90; In -1.72 2.11 0.30; O 2.63 0.53 -0.55; O 0.25 2.78 -0.35; O -0.41 -2.33 -1.74; O 0.34 0.38 -2.94; O -2.43 0.96 -1.64; O 1.73 -2.54 0.14; O 2.34 -0.35 2.08; O -0.65 -1.43 2.89; In -2.11 -1.07 -2.32; O -2.96 -1.56 -0.23; In 1.30 -2.18 2.30; In -2.67 -1.18 1.85; In 0.24 2.45 -2.49", "H's_wavenumbers_cm⁻¹": [1690, 731, 503], "highest_filled_Kohn–Sham_level_with_over_8%_on_H,_where_near_or_over_the_valence_edge_eV": {"r²SCAN": -0.79, "HSE06": -1.61, "DD-PBE0": -2.22, "HISS": -2.49, "HSE06, relaxed": -1.72}, "formation_energy_eV": {"r²SCAN": 1.68, "HSE06": 1.59, "DD-PBE0": 1.31, "HISS": 1.18, "HSE06, relaxed": 1.47}, "of_which_the_images'_correction_in_r²SCAN_eV": 0.06, "to_add_for_a_free_energy_eV": {"for its H, against 0.05 bar of H₂": {"100 °C": 0.29}}}, {"charge": "−1", "searched_as": "a hydroxyl beside two trapped electrons", "starting_structures": "93, of which 75 gave electrons to the conduction band, 6 went to another place or bonding and 4 trapped their charge elsewhere in the film", "hydrogen_is": "a hydroxyl", "hydrogen": [{"nearest_O_Å": 0.986, "next_O_Å": 1.73, "between_those_O_Å": 2.68, "nearest_O's_metals": "In at 2.14 Å (6 O), In at 2.35 Å (5 O), In at 2.45 Å (5 O)", "Bader_charge_e": 0.6}], "trapped_electrons": {"of_the_highest_filled_level": "In with 4 O has 24% (and gains 0.75 e), In with 5 O has 11% (and gains 0.29 e)", "closest_of_those_metals": "In–In at 2.89 Å, against 3.86 in the perfect film"}, "from_the_chosen_site_Å": 3.11, "film's_change": {"furthest_move": "O by 2.28 Å", "move_over_0.5_Å": "30 O and 13 In", "bonds_broken": "23 In–O and 1 Sn–O", "bonds_made": "22 In–O and 1 Sn–O"}, "atoms_within_3.5_Å_xyz": "H 0.00 0.00 0.00; O -0.75 0.62 -0.17; O 1.06 -1.36 -0.03; In -2.46 -0.31 0.74; In -0.52 0.33 -2.59; In 0.67 -1.43 2.20; O 1.22 1.27 -2.07; In 2.38 -0.42 -1.40; In -0.07 2.82 0.29; O 0.39 0.75 2.74; O 1.79 2.13 0.77; O -1.39 -1.27 2.32; O -0.69 -1.79 -2.46; In 0.38 -3.05 -1.03", "H's_wavenumbers_cm⁻¹": [3286, 1106, 888], "trapped_electrons'_Kohn–Sham_level_eV": {"r²SCAN": 0.09, "HSE06": -0.35, "DD-PBE0": -0.93, "HISS": -0.82}, "formation_energy_eV": {"r²SCAN": 0.72, "HSE06": 0.69, "DD-PBE0": 0.41, "HISS": 0.58}, "of_which_the_images'_correction_in_r²SCAN_eV": 0.09, "relaxed_at_+1,_in_r²SCAN_at_the_lower_cutoff": {"over_the_form_given_at_+1_eV": 0.55, "film's_furthest_atom_from_its_first_place_Å": 2.14}}], "level_(+1/−1)_from_the_conduction_edge_eV": {"r²SCAN": 1.05, "HSE06": 0.89, "DD-PBE0": 0.62, "HISS": 0.55}, "that_level_with_each_form_at_−1_eV": {"searched as H⁻ on metal": {"r²SCAN": 1.53, "HSE06": 1.34, "DD-PBE0": 1.07, "HISS": 0.85}, "searched as a hydroxyl beside two trapped electrons": {"r²SCAN": 1.05, "HSE06": 0.89, "DD-PBE0": 0.62, "HISS": 0.55}}, "stable_charge_at_the_conduction_edge,_before_any_hop": {"r²SCAN": "+1", "HSE06": "+1", "DD-PBE0": "+1", "HISS": "+1"}, "those_methods_agree_on_it": true, "notes": ["At charge +1, relaxing in HSE06 led to another structure, with a move of 0.5 Å, so that has no value.", "At charge +1, it settled outside the places or the bonding that were searched, and the values are for where it went.", "At charge +1, the film doesn't go back once the defect is undone, but in r²SCAN stays 0.18 eV over where it began.", "In the first form at −1, the film doesn't go back once the defect is undone, but in r²SCAN stays 0.12 eV over where it began.", "In the second form at −1, in r²SCAN, the highest filled level lies over the conduction edge or within 0.3 eV of it, so in a larger cell the band may take its electrons.", "In the second form at −1, relaxing in HSE06 led to another structure, with a move of 0.7 Å, so that has no value.", "In the second form at −1, the film doesn't go back once the defect is undone, but in r²SCAN stays 0.44 eV over where it began."], "note_on_the_runs": "A run of rough relaxations has up to four, with the time of all and the steps of the longest.", "run_times": ["rough r²SCAN relaxations of a search, in our DFT code, 59 runs (153 to 154 atoms): 60 to 2,520 s each on 4 vCPUs (AMD EPYC, Intel Xeon).", "relaxations with a learned potential, and not DFT, 2 runs (154 atoms): 5 to 7 s each on one shared H100.", "r²SCAN relaxation and single point, in our DFT code, 7 runs (153 to 154 atoms): 169 to 518 s each on 8 vCPUs (AMD EPYC, Intel Xeon).", "single points in HSE06, DD-PBE0, HISS, with the search for lower states, in our DFT code, 4 runs (153 to 154 atoms): 37 to 57 s each on one H100.", "HSE06 relaxation and single point, in our DFT code, 4 runs (153 to 154 atoms): 21 to 30 s each on one H100.", "r²SCAN force constants by finite differences, in our DFT code, 3 runs (154 atoms): 400 to 858 s each on 8 vCPUs (AMD EPYC, Intel Xeon).", "the molecule H₂ in each method, in our DFT code (2 atoms): 97 s on 8 vCPUs (AMD EPYC).", "single points in r²SCAN, HSE06, DD-PBE0, HISS, with the search for lower states, in our DFT code (153 atoms): 121 s on one H100.", "single points in HSE06, with the search for lower states, in our DFT code (153 atoms): 32 s on one H100."]}